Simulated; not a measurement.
{"formula": "Sr7Ru4O19", "space_group": "C2/m", "property": "relaxed structure and formation energy", "method": {"name": "r²SCAN", "program": "dft", "known_error": "On oxides and halides in our tests, it missed measured formation enthalpies by 0.07 eV per atom and volumes by 1% on average. Its competing phases and elements may have used one too. Put on one zero, their energies agreed within 0.13 meV per atom in nine of ten, but about one magnetic run in fifty ended in another state."}, "notes": ["A learned potential took the relaxation's first steps, and DFT finished it. No distortion of lower symmetry was looked for, except any that an order of spins or orbitals brings, so the crystal may be unstable against one.", "The hull is built from a list of measured and predicted phases of these elements, in the same method. Most of those were relaxed by a learned potential and then loosely by DFT, which in a few left the potential's cell as it was.", "In our tests the cohesive energies of 22 transition metals missed by 0.4 eV per atom on average, and a compound carries its elements' errors in proportion.", "The states at the Fermi level are averaged over about 0.1 eV.", "A label such as Sr1 counts that element's sites, in the structure's order.", "The formation energy is relative to fcc Sr (ferromagnetic in r²SCAN, unlike the real metal; the moments lower that metal by about 8 meV per Sr atom), hcp Ru and O₂ molecules.", "Our list of phases has no other structure of this formula, so none was compared.", "Without a U, r²SCAN can turn an insulating oxide or halide with moments into a metal.", "The calculation leaves out spin–orbit coupling, which is strong on Ru, and can change or remove the moments, and with them the order and any gap.", "r²SCAN can give a metal moments that are too large, or that the real one lacks, and can choose the wrong order."], "structure": {"cell": {"a": 13.576, "b": 5.548, "c": 10.345, "beta": 98.58}, "sites": [["Sr", "2a", 0, 0, 0], ["Sr", "4i", 0.0793, 0, 0.6687], ["Sr", "4i", 0.2988, 0, 0.9086], ["Sr", "4i", 0.3616, 0, 0.5495], ["Ru", "4i", 0.1729, 0, 0.2847], ["Ru", "4i", 0.4634, 0, 0.1783], ["O", "2b", 0, 0.5, 0], ["O", "4i", 0.1042, 0, 0.433], ["O", "4i", 0.1989, 0, 0.119], ["O", "4i", 0.4513, 0, 0.355], ["O", "8j", 0.0704, 0.2551, 0.216], ["O", "8j", 0.1276, 0.2558, 0.8748], ["O", "8j", 0.2405, 0.2605, 0.6518]], "relaxed_in": "r²SCAN", "before_relaxation": {"source": "a guess, made by putting other elements into another crystal's structure, and relaxing or resizing it with learned potentials", "space_group": "C2/m", "cell": {"a": 13.572, "b": 5.524, "c": 10.339, "beta": 98.58}, "sites": [["Sr", "2a", 0, 0, 0], ["Sr", "4i", 0.0773, 0, 0.6656], ["Sr", "4i", 0.2937, 0, 0.9068], ["Sr", "4i", 0.3568, 0, 0.5456], ["Ru", "4i", 0.1713, 0, 0.279], ["Ru", "4i", 0.4657, 0, 0.1769], ["O", "2b", 0, 0.5, 0], ["O", "4i", 0.1086, 0, 0.436], ["O", "4i", 0.2002, 0, 0.1112], ["O", "4i", 0.451, 0, 0.3529], ["O", "8j", 0.0705, 0.2535, 0.2163], ["O", "8j", 0.1259, 0.2567, 0.8722], ["O", "8j", 0.2403, 0.2597, 0.6588]]}}, "values": {"formation_energy_eV_per_atom": -2.107, "energy_above_hull_meV_per_atom": 0, "cohesive_energy_eV_per_atom": 5.16, "band_gap_eV": 0.0, "states_at_fermi_level_per_eV_per_atom": 0.41, "unenhanced_sommerfeld_coefficient_mJ_per_K2_per_mol_of_atoms": 0.96, "density_g_per_cm3": 5.7, "volume_Å3_per_atom": 12.84, "magnetic_order": "antiferromagnetic", "kind_of_order_is_decided_in_this_method": true, "net_moment_μB_per_formula_unit": 0.0, "dimensions_of_bonding": 3, "is_polar": false, "nearest_neighbours_Å": {"Ru–O": 1.8, "Sr–O": 2.5}, "neighbours": {"Sr1": "12 O at 2.70 to 2.80 Å [SrO₁₂ cuboctahedron]", "Sr2 and Sr4": "10 O at 2.50 to 2.88 Å", "Sr3": "12 O at 2.68 to 3.02 Å [SrO₁₂ anticuboctahedron]", "Ru1 and Ru2": "6 O at 1.80 to 2.04 Å [RuO₆ octahedron, uneven bonds, angles 84 to 98°]", "O1 and O5": "2 Ru at 1.98 to 2.04 Å (170 to 180° apart) and 4 Sr at 2.70 to 2.88 Å", "O2, O3, O4 and O6": "1 Ru at 1.80 to 1.91 Å and 4 Sr at 2.50 to 2.81 Å", "O7": "1 Ru at 1.83 Å and 4 Sr (3 at 2.54 to 2.68 and 1 at 3.02 Å)"}, "shortest_distances_of_other_pairs_Å": {"Sr–Ru": 3.29, "Sr–Sr": 3.58, "Ru–Ru": 3.96}, "lowest_mixture_of_other_formulas": [{"formula": "Sr4Ru2O9", "space_group": "P321", "share_of_atoms": 0.667, "formation_energy_eV_per_atom": -2.319, "structure_is_from": "the Materials Project"}, {"formula": "Sr5Ru4O15", "space_group": "P-3c1", "share_of_atoms": 0.267, "formation_energy_eV_per_atom": -2.084, "structure_is_by_analogy": true}, {"formula": "O2", "space_group": "C2/m", "share_of_atoms": 0.067, "formation_energy_eV_per_atom": -0.028, "structure_is_from": "the Materials Project"}], "energy_above_that_mixture_meV_per_atom": -4}, "notes_on_the_results": {"notes": ["Through its 10 to 12 O, each Sr shares faces with 5 to 8 Sr and 3 to 6 Ru, edges with 0 to 4 Sr and 0 to 1 Ru, and corners with 6 to 9 Sr and 0 to 3 Ru. Through its 6 O, Ru1 shares faces with 6 Sr, an edge with 1 Sr, and corners with 4 Sr and 2 Ru (Ru–O–Ru 170°). Through its 6 O, Ru2 shares faces with 7 Sr, and corners with 3 Sr and 3 Ru (Ru–O–Ru 170 to 180°).", "The relaxed crystal is itself among the listed phases, one built by analogy with a form of Sr₇W₄O₁₉.", "Any gap is under 0.05 eV, as the valence and conduction bands touch or nearly do."]}, "run_times": {"relaxation_and_ground_state": ["The learned potential PET-MAD, first guess at the structure, which DFT may not use (30 atoms): 12 s on 4 vCPUs (Intel Xeon).", "r²SCAN single point, 34 runs: from 9 s (30 atoms, 72 k-points, light settings) to 2.7 min (60 atoms, 50 k-points, spin-polarised, light settings) on 16 vCPUs, summing to 22 min.", "r²SCAN relaxation, 4 runs (spin-polarised): from 51 s (30 atoms, 98 k-points, 8 steps) to 2.3 min (60 atoms, 60 k-points, 8 steps) on 16 vCPUs (AMD EPYC), summing to 6.9 min.", "r²SCAN single point with band energies (60 atoms, 120 k-points, bands at 117 k-points, spin-polarised): 3.4 min on 16 vCPUs (AMD EPYC).", "Together these used 8.7 vCPU-hours."]}}